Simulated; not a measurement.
{"formula": "LaSc3(BO3)4", "space_group": "R32", "property": "surface energy and band edges", "of": {"face": "(1 1 -2 3)", "terminations": ["O, with 2 O at 0.12 Å, O at 0.22 Å and La at 0.33 Å beneath it as cut", "O, with 2 O at 0.09 Å and B at 0.42 Å beneath it as cut"]}, "method": {"name": "r²SCAN on a slab, with HSE06 for the band edges that are marked so", "program": "dft", "known_error": "In our tests on ten faces, ionisation energies were on average 0.4 eV off in HSE06 and 0.8 in r²SCAN, and up to 1.1 and 1.7 too low (MgO), and seven faces' affinities 0.3 and 0.4 eV off on average, and up to 0.9 and 1.2; the surface energy is untested."}, "notes": ["The band edges are the crystal's own, and leave out the face's states in the gap, which either side may hold.", "The cut breaks 9.5 Sc–O (2.06 to 2.14 Å) and 3.2 La–O (2.48 Å) bonds per nm², for the two new faces together.", "The slab's two sides differ, so its energy and stress are their means, and any pair of numbers is in the order of the terminations.", "The slab is bare and stoichiometric. A learned potential (PET-OMat) chose its cut and starting positions, from which r²SCAN relaxed it, with its middle held. A reconstruction may have been missed.", "The remaining notes are on the crystal's structure and ground state.", "The gap in r²SCAN is typically 20 to 30% too narrow, by our tests."], "structure": {"cell": {"a": 9.836, "c": 7.971}, "sites": [["La", "3a", 0, 0, 0], ["Sc", "9d", 0.4513, 0, 0], ["B", "3b", 0, 0, 0.5], ["B", "9e", 0.5508, 0, 0.5], ["O", "9e", 0.1403, 0, 0.5], ["O", "9e", 0.4106, 0, 0.5], ["O", "18f", 0.0208, 0.8075, 0.1824]], "relaxed_in": "r²SCAN", "starting_structure": "a calculated one from the Materials Project", "slab": {"atoms": 160, "thickness_A": 18.7, "surface_cell": {"a": 6.27, "b": 15.26, "gamma": 84.6}}}, "values": {"mean_surface_energy_J_per_m2": 1.12, "ionisation_energy_eV": [6.74, 6.49], "electron_affinity_eV": [1.85, 1.6], "ionisation_energy_hse06_eV": [7.57, 7.3], "electron_affinity_hse06_eV": [1.19, 0.92], "filled_surface_states_above_valence_top_eV": 0.62, "empty_surface_states_below_conduction_bottom_eV": 0.47, "mean_tensile_surface_stress_averaged_over_directions_N_per_m": 0.5, "outer_atoms_move_out_from_slab_middle_A": [{"O": 0.04}, {"O": -0.22}]}, "ground_state": {"method": "r²SCAN", "program": "dft", "energy_above_hull_meV_per_atom": 0, "magnetic_order": "none"}, "notes_on_the_results": {"notes": ["Another cut of this face gives 1.09 J/m², as the mean of its two sides."]}, "run_times": {"this_property": ["The learned potential PET-OMat, first guess at the structure, which DFT may not use (20 atoms): 8 s on 4 vCPUs (Intel Xeon).", "The learned potential PET-OMat, screening and relaxations of candidate slabs, 4 runs: from 3.3 min (at most 128 atoms, 1 face) to 14 min (at most 128 atoms, 12 faces) on 16 vCPUs (AMD EPYC), summing to 30 min.", "r²SCAN single point, 13 runs (cell with vacuum): from 17 s (100 atoms, 2 k-points) to 1.7 min (160 atoms, 8 k-points) on 16 vCPUs (AMD EPYC), summing to 12 min.", "r²SCAN single point, 5 runs: from 17 s (20 atoms, 80 k-points) to 30 s (60 atoms, 4 k-points, cell with vacuum) on 4 vCPUs (AMD EPYC), summing to 1.9 min.", "r²SCAN relaxation in a fixed cell, 8 runs (cell with vacuum): from 24 s (60 atoms, 6 k-points, 5 steps) to 3.0 min (160 atoms, 6 k-points, 8 steps) on 16 vCPUs (AMD EPYC), summing to 11 min.", "r²SCAN single point with band energies, 4 runs (cell with vacuum): from 41 s (60 atoms, 16 k-points, bands at 20 k-points) to 4.3 min (160 atoms, 8 k-points, bands at 17 k-points) on 16 vCPUs (AMD EPYC), summing to 10 min.", "r²SCAN single point with band energies, 2 runs (20 atoms, bands at 1 k-point): 7 s (3×3×3 k-mesh) and 11 s (54 k-points) on 4 vCPUs (AMD EPYC).", "HSE06 single point with band energies (20 atoms, 3×3×3 k-mesh, bands at 2 k-points): 20 s on 16 vCPUs (AMD EPYC).", "HSE06 single point, 4 runs (cell with vacuum): from 24 s (40 atoms, 4 k-points) to 1.9 min (100 atoms, 2 k-points) on 16 vCPUs (AMD EPYC), summing to 4.1 min.", "Together these used 18 vCPU-hours.", "These runs were for 4 cuts of its faces together."]}}